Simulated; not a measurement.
{"material": "monolayer arsenene on Ti₃C₂Cl₂", "family": "contacts to monolayer semiconductors", "design": {"channel": "arsenene", "contact": "Ti3C2Cl2", "face": null}, "system": "monolayer arsenene on Ti₃C₂Cl₂", "channel": "arsenene", "contact": "Ti₃C₂Cl₂", "contact_structure": "chlorine-ended MXene", "contact_face": "(0001)", "method": "One unstrained sheet on a slab of the contact, relaxed in r²SCAN+rVV10 by our DFT code, with 0.1 eV of Gaussian smearing, from a structure that the learned potential PET-MAD had chosen and relaxed. The free sheet's HSE06 band edges, with spin–orbit shifts from r²SCAN in VASP, are placed by the electrostatic potential at the sheet's innermost atoms. The values are the cells' weighted mean.", "check_against_measurements": {"summary": "Against published spectra of 18 monolayers on clean conductors (such as those of Bruix et al.), hole barriers were 0.20 eV off (root mean square, and 0.64 at worst), and the change from one channel to another 0.13 eV off, while three monolayer transistors' electron barriers (Xing et al. and Liu et al.) were 0.16 to 0.63 eV under the calculated ones. The change from one contact to another is much less sure: in those spectra it was 0.23 eV off, no better than predicting no change (0.20), and in devices, mostly of thicker flakes that were calculated as one sheet, it was 0.34 eV off against 0.42, a gain that rests on one laboratory's series, with only 5 of 14 large calculated changes measured at half their size or more. One more measured contact gave no result, as its relaxation didn't settle. A later comparison, with one spectrum each of MoSSe, WSSe, PtTe₂, phosphorene, arsenene and PbI₂ (such as that of Sakano et al.), was worse: their hole barriers were 0.38 eV off (0.73 for phosphorene), and a change of channel 0.41 eV, against 0.73 for predicting none. Beyond those, only the dichalcogenides of Mo and W, PtSe₂, InSe and GaSe were compared. The other properties, the metallic compounds and most of the other contacts weren't.", "properties": {"electron barrier": {"bar": "missed, with an error of 0.23 eV in a change of contact in spectra, against 0.20 for predicting no change, though it met the bar in devices and, over all the spectra, for a change of channel", "least_change_taken_as_resolved": "0.45 eV"}, "hole barrier": {"bar": "missed, with an error of 0.23 eV in a change of contact in spectra, against 0.20 for predicting no change, though it met the bar in devices and, over all the spectra, for a change of channel", "least_change_taken_as_resolved": "0.45 eV"}}, "failed": {"a barrier's change between two contacts, against spectra": "an error in a change of 0.23 eV, against a bar of 0.40 and 0.20 for predicting no change, though it beat that against devices"}}, "limits": "This is an ideal, clean and static contact to an undoped sheet, unlike a metal that is evaporated straight onto one. The free sheet's edges are moved rigidly, which leaves out the contact's screening of the gap and the mixing of their states. Barriers read from transistors can be far lower. Only pure Fe, Co and Ni have spin, and no charge density wave is looked for, though a contact's free top layer can relax into one. The sheet can shift one thin slab's work function by up to about 0.3 eV.", "definitions": "The electron barrier is the sheet's conduction edge less the Fermi level, and the hole barrier the Fermi level less its valence edge. The spacing is between the two facing planes of atoms. The work of separation parts the two without letting either relax.", "free_sheet": {"structure": "buckled honeycomb", "lattice_A": [3.559, 3.559], "ionisation_energy_eV": 5.683, "electron_affinity_eV": 3.578}, "values": {"electron_barrier_eV": 1.03, "hole_barrier_eV": 1.075, "work_function_of_slab_underside_eV": 4.52, "vacuum_level_change_on_adding_sheet_eV": 0.1, "rigid_work_of_separation_J_per_m2": 0.212, "spacing_between_outer_planes_A": 3.547}, "cells": [{"contact_thickness": "1 layer", "contact_strains": [-0.0107, -0.0107], "area_A2": 76.8, "weight": 0.509, "values": {"electron_barrier_eV": 0.982, "hole_barrier_eV": 1.123, "work_function_of_slab_underside_eV": 4.463, "vacuum_level_change_on_adding_sheet_eV": 0.109, "rigid_work_of_separation_J_per_m2": 0.215, "spacing_between_outer_planes_A": 3.545}, "largest_force_eV_per_A": 0.007, "structure_from_learned_potential": {"cell_A": [[-1.78, 9.248, 0.0], [-7.119, -6.165, 0.0], [0.0, 0.0, 27.031]], "symbols": ["As", "As", "As", "As", "As", "As", "As", "As", "As", "As", "As", "As", "As", "As", "Cl", "Cl", "Cl", "Cl", "Cl", "Cl", "Cl", "Cl", "Cl", "Ti", "Ti", "Ti", "Ti", "Ti", "Ti", "Ti", "Ti", "Ti", "C", "C", "C", "C", "C", "C", "C", "C", "C", "Ti", "Ti", "Ti", "Ti", "Ti", "Ti", "Ti", "Ti", "Ti", "C", "C", "C", "C", "C", "C", "C", "C", "C", "Ti", "Ti", "Ti", "Ti", "Ti", "Ti", "Ti", "Ti", "Ti", "Cl", "Cl", "Cl", "Cl", "Cl", "Cl", "Cl", "Cl", "Cl"], "positions_A": [[-6.266, -3.589, 18.65], [-4.483, -2.561, 20.016], [-8.034, -0.514, 18.657], [-6.261, 0.525, 20.027], [-4.478, -0.497, 18.653], [-2.705, 0.522, 20.031], [-6.273, 2.584, 18.655], [-4.486, 3.605, 20.024], [-0.93, -0.509, 18.656], [0.848, 0.524, 20.027], [-2.704, 2.576, 18.654], [-0.923, 3.599, 20.029], [-4.478, 5.657, 18.648], [-2.701, 6.682, 20.025], [-1.194, 6.173, 15.081], [-3.562, 4.11, 15.093], [-0.598, 3.087, 15.091], [-5.929, 2.047, 15.082], [-2.966, 1.024, 15.092], [0.006, 0.005, 15.087], [-5.349, -1.032, 15.086], [-4.157, 7.197, 15.091], [-6.525, 5.134, 15.092], [-7.712, 1.714, 13.372], [-2.968, 5.825, 13.374], [-7.121, -1.368, 13.373], [-5.339, 3.768, 13.375], [-2.374, 2.741, 13.377], [-6.526, -4.45, 13.375], [-4.746, 0.684, 13.374], [-1.78, -0.341, 13.376], [-4.154, -2.397, 13.375], [-6.526, 0.341, 12.323], [-1.783, 4.452, 12.326], [-5.933, -2.741, 12.325], [-4.153, 2.396, 12.326], [-1.187, 1.37, 12.327], [-7.119, 3.426, 12.324], [-3.56, -0.687, 12.325], [-2.375, 7.535, 12.324], [-4.748, 5.48, 12.325], [-1.188, 6.166, 11.044], [-3.561, 4.111, 11.045], [-0.595, 3.084, 11.045], [-5.933, 2.056, 11.045], [-2.966, 1.028, 11.045], [-0.001, 0.002, 11.045], [-5.34, -1.027, 11.045], [-4.154, 7.194, 11.045], [-6.526, 5.139, 11.045], [-7.712, 1.712, 9.764], [-2.966, 5.823, 9.764], [-7.119, -1.37, 9.764], [-5.339, 3.768, 9.764], [-2.373, 2.74, 9.764], [-6.526, -4.453, 9.764], [-4.746, 0.685, 9.764], [-1.78, -0.342, 9.764], [-4.153, -2.398, 9.764], [-6.526, 0.342, 8.709], [-1.78, 4.453, 8.709], [-5.932, -2.74, 8.709], [-4.153, 2.398, 8.709], [-1.186, 1.37, 8.709], [-7.119, 3.425, 8.709], [-3.559, -0.685, 8.709], [-2.373, 7.535, 8.709], [-4.746, 5.48, 8.709], [-1.186, 6.165, 7.0], [-3.559, 4.11, 7.0], [-0.593, 3.082, 7.0], [-5.932, 2.055, 7.0], [-2.966, 1.028, 7.0], [0.0, 0.0, 7.0], [-5.339, -1.028, 7.0], [-4.153, 7.193, 7.0], [-6.526, 5.138, 7.0]]}, "structure_after_dft": {"cell_A": [[-1.78, 9.248, 0.0], [-7.119, -6.165, 0.0], [0.0, 0.0, 27.031]], "symbols": ["As", "As", "As", "As", "As", "As", "As", "As", "As", "As", "As", "As", "As", "As", "Cl", "Cl", "Cl", "Cl", "Cl", "Cl", "Cl", "Cl", "Cl", "Ti", "Ti", "Ti", "Ti", "Ti", "Ti", "Ti", "Ti", "Ti", "C", "C", "C", "C", "C", "C", "C", "C", "C", "Ti", "Ti", "Ti", "Ti", "Ti", "Ti", "Ti", "Ti", "Ti", "C", "C", "C", "C", "C", "C", "C", "C", "C", "Ti", "Ti", "Ti", "Ti", "Ti", "Ti", "Ti", "Ti", "Ti", "Cl", "Cl", "Cl", "Cl", "Cl", "Cl", "Cl", "Cl", "Cl"], "positions_A": [[-6.267, -3.59, 18.601], [-4.48, -2.561, 19.966], [-8.035, -0.51, 18.622], [-6.258, 0.523, 19.994], [-4.48, -0.495, 18.608], [-2.702, 0.527, 19.984], [-6.269, 2.578, 18.62], [-4.479, 3.61, 19.977], [-0.927, -0.506, 18.61], [0.85, 0.527, 19.986], [-2.7, 2.578, 18.603], [-0.922, 3.598, 19.987], [-4.48, 5.657, 18.592], [-2.709, 6.684, 19.98], [-1.189, 6.17, 15.053], [-3.56, 4.11, 15.068], [-0.597, 3.085, 15.068], [-5.929, 2.05, 15.054], [-2.966, 1.024, 15.068], [0.006, 0.004, 15.061], [-5.345, -1.03, 15.06], [-4.152, 7.196, 15.067], [-6.523, 5.136, 15.068], [-7.712, 1.713, 13.349], [-2.967, 5.823, 13.353], [-7.12, -1.37, 13.352], [-5.338, 3.768, 13.353], [-2.373, 2.74, 13.356], [-6.525, -4.452, 13.354], [-4.745, 0.684, 13.352], [-1.779, -0.342, 13.354], [-4.152, -2.398, 13.354], [-6.525, 0.342, 12.319], [-1.781, 4.452, 12.321], [-5.932, -2.74, 12.321], [-4.152, 2.398, 12.321], [-1.186, 1.371, 12.323], [-7.118, 3.427, 12.32], [-3.558, -0.686, 12.321], [-2.374, 7.536, 12.32], [-4.746, 5.48, 12.321], [-1.187, 6.165, 11.049], [-3.559, 4.11, 11.05], [-0.593, 3.082, 11.05], [-5.932, 2.055, 11.049], [-2.966, 1.028, 11.05], [-0.0, 0.001, 11.049], [-5.339, -1.028, 11.049], [-4.152, 7.193, 11.05], [-6.526, 5.138, 11.05], [-7.712, 1.712, 9.777], [-2.966, 5.823, 9.777], [-7.119, -1.37, 9.777], [-5.339, 3.768, 9.777], [-2.373, 2.74, 9.777], [-6.526, -4.453, 9.777], [-4.746, 0.685, 9.777], [-1.78, -0.342, 9.777], [-4.153, -2.398, 9.777], [-6.526, 0.342, 8.745], [-1.78, 4.453, 8.745], [-5.932, -2.74, 8.745], [-4.153, 2.398, 8.745], [-1.186, 1.37, 8.745], [-7.119, 3.425, 8.745], [-3.559, -0.685, 8.745], [-2.373, 7.535, 8.745], [-4.746, 5.48, 8.745], [-1.186, 6.165, 7.036], [-3.559, 4.11, 7.036], [-0.593, 3.082, 7.036], [-5.932, 2.055, 7.036], [-2.966, 1.028, 7.036], [0.0, 0.0, 7.036], [-5.339, -1.028, 7.036], [-4.153, 7.193, 7.036], [-6.526, 5.138, 7.036]]}}, {"contact_thickness": "1 layer", "contact_strains": [0.0111, 0.0111], "area_A2": 142.64, "weight": 0.491, "values": {"electron_barrier_eV": 1.079, "hole_barrier_eV": 1.025, "work_function_of_slab_underside_eV": 4.578, "vacuum_level_change_on_adding_sheet_eV": 0.091, "rigid_work_of_separation_J_per_m2": 0.209, "spacing_between_outer_planes_A": 3.549}, "largest_force_eV_per_A": 0.006, "structure_from_learned_potential": {"cell_A": [[-3.559, 12.33, 0.0], [-8.899, -9.248, 0.0], [0.0, 0.0, 26.921]], "symbols": ["As", "As", "As", "As", "As", "As", "As", "As", "As", "As", "As", "As", "As", "As", "As", "As", "As", "As", "As", "As", "As", "As", "As", "As", "As", "As", "Cl", "Cl", "Cl", "Cl", "Cl", "Cl", "Cl", "Cl", "Cl", "Cl", "Cl", "Cl", "Cl", "Cl", "Cl", "Cl", "Ti", "Ti", "Ti", "Ti", "Ti", "Ti", "Ti", "Ti", "Ti", "Ti", "Ti", "Ti", "Ti", "Ti", "Ti", "Ti", "C", "C", "C", "C", "C", "C", "C", "C", "C", "C", "C", "C", "C", "C", "C", "C", "Ti", "Ti", "Ti", "Ti", "Ti", "Ti", "Ti", "Ti", "Ti", "Ti", "Ti", "Ti", "Ti", "Ti", "Ti", "Ti", "C", "C", "C", "C", "C", "C", "C", "C", "C", "C", "C", "C", "C", "C", "C", "C", "Ti", "Ti", "Ti", "Ti", "Ti", "Ti", "Ti", "Ti", "Ti", "Ti", "Ti", "Ti", "Ti", "Ti", "Ti", "Ti", "Cl", "Cl", "Cl", "Cl", "Cl", "Cl", "Cl", "Cl", "Cl", "Cl", "Cl", "Cl", "Cl", "Cl", "Cl", "Cl"], "positions_A": [[-8.335, -6.963, 18.539], [-6.556, -5.936, 19.913], [-10.106, -3.885, 18.544], [-8.33, -2.857, 19.919], [-11.893, -0.808, 18.544], [-10.12, 0.227, 19.921], [-6.546, -3.877, 18.543], [-4.77, -2.849, 19.914], [-8.332, -0.797, 18.551], [-6.552, 0.236, 19.92], [-10.125, 2.281, 18.546], [-8.343, 3.315, 19.917], [-4.771, -0.787, 18.545], [-2.992, 0.234, 19.915], [-6.561, 2.293, 18.546], [-4.774, 3.315, 19.914], [-8.34, 5.368, 18.539], [-6.556, 6.394, 19.907], [-1.218, -0.799, 18.539], [0.557, 0.23, 19.915], [-2.996, 2.288, 18.539], [-1.215, 3.309, 19.914], [-4.772, 5.366, 18.538], [-2.994, 6.388, 19.916], [-6.554, 8.452, 18.538], [-4.776, 9.476, 19.912], [-2.666, 9.259, 14.968], [-4.895, 6.942, 14.974], [-1.788, 6.174, 14.97], [-7.113, 4.62, 14.973], [-4.005, 3.851, 14.977], [-0.895, 3.085, 14.974], [-9.333, 2.312, 14.966], [-6.225, 1.53, 14.968], [-3.115, 0.764, 14.974], [0.005, 0.004, 14.974], [-8.46, -0.77, 14.958], [-5.348, -1.551, 14.97], [-2.227, -2.31, 14.977], [-7.577, -3.853, 14.97], [-4.455, -4.627, 14.974], [-6.674, -6.936, 14.976], [-11.121, 1.801, 13.275], [-4.449, 8.736, 13.277], [-10.235, -1.282, 13.272], [-6.674, 6.423, 13.278], [-3.56, 5.653, 13.277], [-9.346, -4.365, 13.276], [-8.897, 4.112, 13.276], [-5.782, 3.339, 13.277], [-2.67, 2.569, 13.279], [-8.453, -7.448, 13.278], [-8.007, 1.028, 13.271], [-4.894, 0.255, 13.276], [-1.779, -0.513, 13.278], [-7.12, -2.056, 13.273], [-4.004, -2.826, 13.277], [-6.23, -5.137, 13.278], [-9.789, 0.514, 12.25], [-3.116, 7.449, 12.251], [-8.9, -2.57, 12.25], [-5.34, 5.137, 12.252], [-2.226, 4.366, 12.252], [-8.009, -5.652, 12.252], [-7.563, 2.826, 12.251], [-4.449, 2.054, 12.252], [-1.335, 1.284, 12.253], [-10.678, 3.597, 12.252], [-6.674, -0.258, 12.25], [-3.559, -1.029, 12.252], [-4.005, 10.532, 12.252], [-5.784, -3.341, 12.251], [-6.23, 8.219, 12.253], [-8.454, 5.908, 12.252], [-2.671, 9.249, 10.985], [-4.895, 6.937, 10.986], [-1.781, 6.166, 10.985], [-7.119, 4.625, 10.986], [-4.005, 3.854, 10.986], [-0.89, 3.083, 10.986], [-9.344, 2.314, 10.984], [-6.228, 1.542, 10.985], [-3.114, 0.771, 10.986], [-0.0, 0.001, 10.986], [-8.454, -0.77, 10.984], [-5.339, -1.541, 10.985], [-2.225, -2.311, 10.986], [-7.564, -3.853, 10.985], [-4.45, -4.623, 10.986], [-6.674, -6.935, 10.986], [-11.123, 1.798, 9.72], [-4.449, 8.734, 9.72], [-10.233, -1.284, 9.72], [-6.674, 6.422, 9.72], [-3.559, 5.651, 9.72], [-9.344, -4.367, 9.72], [-8.898, 4.11, 9.72], [-5.784, 3.339, 9.72], [-2.67, 2.569, 9.72], [-8.454, -7.45, 9.72], [-8.009, 1.028, 9.72], [-4.894, 0.257, 9.72], [-1.78, -0.514, 9.72], [-7.119, -2.055, 9.72], [-4.004, -2.826, 9.72], [-6.229, -5.138, 9.72], [-9.788, 0.514, 8.688], [-3.114, 7.45, 8.688], [-8.898, -2.569, 8.688], [-5.339, 5.138, 8.688], [-2.225, 4.367, 8.688], [-8.009, -5.651, 8.688], [-7.564, 2.826, 8.688], [-4.449, 2.055, 8.688], [-1.335, 1.284, 8.688], [-10.678, 3.596, 8.688], [-6.674, -0.257, 8.688], [-3.559, -1.028, 8.688], [-4.004, 10.532, 8.688], [-5.784, -3.339, 8.688], [-6.229, 8.22, 8.688], [-8.454, 5.908, 8.688], [-2.67, 9.248, 7.0], [-4.894, 6.936, 7.0], [-1.78, 6.165, 7.0], [-7.119, 4.624, 7.0], [-4.004, 3.853, 7.0], [-0.89, 3.082, 7.0], [-9.344, 2.312, 7.0], [-6.229, 1.541, 7.0], [-3.114, 0.771, 7.0], [0.0, 0.0, 7.0], [-8.454, -0.771, 7.0], [-5.339, -1.541, 7.0], [-2.225, -2.312, 7.0], [-7.564, -3.853, 7.0], [-4.449, -4.624, 7.0], [-6.674, -6.936, 7.0]]}, "structure_after_dft": {"cell_A": [[-3.559, 12.33, 0.0], [-8.899, -9.248, 0.0], [0.0, 0.0, 26.921]], "symbols": ["As", "As", "As", "As", "As", "As", "As", "As", "As", "As", "As", "As", "As", "As", "As", "As", "As", "As", "As", "As", "As", "As", "As", "As", "As", "As", "Cl", "Cl", "Cl", "Cl", "Cl", "Cl", "Cl", "Cl", "Cl", "Cl", "Cl", "Cl", "Cl", "Cl", "Cl", "Cl", "Ti", "Ti", "Ti", "Ti", "Ti", "Ti", "Ti", "Ti", "Ti", "Ti", "Ti", "Ti", "Ti", "Ti", "Ti", "Ti", "C", "C", "C", "C", "C", "C", "C", "C", "C", "C", "C", "C", "C", "C", "C", "C", "Ti", "Ti", "Ti", "Ti", "Ti", "Ti", "Ti", "Ti", "Ti", "Ti", "Ti", "Ti", "Ti", "Ti", "Ti", "Ti", "C", "C", "C", "C", "C", "C", "C", "C", "C", "C", "C", "C", "C", "C", "C", "C", "Ti", "Ti", "Ti", "Ti", "Ti", "Ti", "Ti", "Ti", "Ti", "Ti", "Ti", "Ti", "Ti", "Ti", "Ti", "Ti", "Cl", "Cl", "Cl", "Cl", "Cl", "Cl", "Cl", "Cl", "Cl", "Cl", "Cl", "Cl", "Cl", "Cl", "Cl", "Cl"], "positions_A": [[-8.335, -6.967, 18.482], [-6.553, -5.938, 19.856], [-10.099, -3.878, 18.51], [-8.326, -2.864, 19.904], [-11.882, -0.802, 18.514], [-10.125, 0.229, 19.915], [-6.554, -3.87, 18.502], [-4.762, -2.852, 19.865], [-8.332, -0.794, 18.556], [-6.545, 0.24, 19.911], [-10.12, 2.272, 18.523], [-8.341, 3.326, 19.881], [-4.782, -0.782, 18.511], [-2.988, 0.239, 19.865], [-6.564, 2.283, 18.518], [-4.769, 3.321, 19.863], [-8.342, 5.362, 18.476], [-6.555, 6.397, 19.837], [-1.218, -0.797, 18.485], [0.552, 0.234, 19.87], [-2.994, 2.29, 18.483], [-1.212, 3.305, 19.864], [-4.767, 5.365, 18.475], [-2.999, 6.383, 19.873], [-6.553, 8.457, 18.469], [-4.783, 9.476, 19.859], [-2.665, 9.256, 14.945], [-4.894, 6.94, 14.956], [-1.785, 6.172, 14.948], [-7.114, 4.62, 14.954], [-4.005, 3.851, 14.957], [-0.893, 3.085, 14.959], [-9.335, 2.312, 14.944], [-6.226, 1.533, 14.945], [-3.115, 0.765, 14.957], [0.006, 0.003, 14.956], [-8.455, -0.77, 14.938], [-5.344, -1.548, 14.947], [-2.224, -2.311, 14.957], [-7.573, -3.852, 14.948], [-4.453, -4.625, 14.957], [-6.672, -6.935, 14.957], [-11.121, 1.8, 13.264], [-4.449, 8.735, 13.266], [-10.234, -1.283, 13.261], [-6.674, 6.422, 13.268], [-3.561, 5.652, 13.267], [-9.346, -4.366, 13.266], [-8.897, 4.111, 13.266], [-5.783, 3.338, 13.266], [-2.67, 2.568, 13.269], [-8.453, -7.448, 13.269], [-8.008, 1.027, 13.26], [-4.894, 0.254, 13.264], [-1.779, -0.514, 13.269], [-7.12, -2.056, 13.261], [-4.005, -2.827, 13.267], [-6.23, -5.138, 13.267], [-9.788, 0.515, 12.248], [-3.116, 7.45, 12.251], [-8.9, -2.57, 12.248], [-5.34, 5.138, 12.253], [-2.226, 4.366, 12.253], [-8.01, -5.651, 12.253], [-7.562, 2.827, 12.25], [-4.448, 2.054, 12.252], [-1.334, 1.285, 12.255], [-10.678, 3.599, 12.252], [-6.673, -0.258, 12.248], [-3.558, -1.029, 12.252], [-4.004, 10.533, 12.252], [-5.784, -3.341, 12.251], [-6.229, 8.22, 12.253], [-8.453, 5.909, 12.253], [-2.67, 9.248, 10.99], [-4.895, 6.936, 10.992], [-1.781, 6.165, 10.991], [-7.118, 4.624, 10.992], [-4.004, 3.853, 10.992], [-0.89, 3.082, 10.993], [-9.343, 2.313, 10.99], [-6.228, 1.541, 10.99], [-3.114, 0.77, 10.992], [-0.0, 0.001, 10.992], [-8.454, -0.771, 10.989], [-5.338, -1.542, 10.991], [-2.224, -2.312, 10.992], [-7.564, -3.854, 10.991], [-4.449, -4.624, 10.992], [-6.674, -6.935, 10.992], [-11.123, 1.798, 9.731], [-4.449, 8.734, 9.731], [-10.233, -1.284, 9.731], [-6.674, 6.422, 9.731], [-3.559, 5.651, 9.731], [-9.344, -4.367, 9.731], [-8.898, 4.11, 9.731], [-5.784, 3.339, 9.731], [-2.67, 2.569, 9.731], [-8.454, -7.45, 9.731], [-8.009, 1.028, 9.731], [-4.894, 0.257, 9.731], [-1.78, -0.514, 9.731], [-7.119, -2.055, 9.731], [-4.004, -2.826, 9.731], [-6.229, -5.138, 9.731], [-9.788, 0.514, 8.717], [-3.114, 7.45, 8.717], [-8.898, -2.569, 8.717], [-5.339, 5.138, 8.717], [-2.225, 4.367, 8.717], [-8.009, -5.651, 8.717], [-7.564, 2.826, 8.717], [-4.449, 2.055, 8.717], [-1.335, 1.284, 8.717], [-10.678, 3.596, 8.717], [-6.674, -0.257, 8.717], [-3.559, -1.028, 8.717], [-4.004, 10.532, 8.717], [-5.784, -3.339, 8.717], [-6.229, 8.22, 8.717], [-8.454, 5.908, 8.717], [-2.67, 9.248, 7.031], [-4.894, 6.936, 7.031], [-1.78, 6.165, 7.031], [-7.119, 4.624, 7.031], [-4.004, 3.853, 7.031], [-0.89, 3.082, 7.031], [-9.344, 2.312, 7.031], [-6.229, 1.541, 7.031], [-3.114, 0.771, 7.031], [0.0, 0.0, 7.031], [-8.454, -0.771, 7.031], [-5.339, -1.541, 7.031], [-2.225, -2.312, 7.031], [-7.564, -3.853, 7.031], [-4.449, -4.624, 7.031], [-6.674, -6.936, 7.031]]}}], "run_times": ["starting structure from the learned potential PET-MAD, 2 runs (77 to 138 atoms): 32 to 35 s each on 16 vCPUs (AMD EPYC, Intel Xeon).", "r²SCAN+rVV10 relaxation in our DFT code (77 atoms): 173 s on 16 vCPUs (AMD EPYC).", "r²SCAN+rVV10 single point in our DFT code, 2 runs (77 to 138 atoms): 79 to 122 s each on 60 vCPUs (AMD EPYC).", "r²SCAN+rVV10 single points on the whole and its two parts in our DFT code (77 atoms): 67 s on 16 vCPUs (AMD EPYC).", "r²SCAN+rVV10 relaxation in our DFT code (138 atoms): 286 s on 60 vCPUs (AMD EPYC).", "r²SCAN+rVV10 single points on the whole and its two parts in our DFT code (138 atoms): 118 s on 60 vCPUs (AMD EPYC)."]}